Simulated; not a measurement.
{"formula": "Nd3Ti4O12", "space_group": "Pnma", "property": "orbital make-up of the electronic states", "method": {"name": "r²SCAN+U (U = 1.4 eV on Ti), with Löwdin's projections of the states", "program": "our DFT code", "known_error": "In our tests on eleven compounds of Cr to Ni, VASP's U, which acts on other orbitals than our DFT code's, gave the d states 1 to 9 points more of the valence edge, in one made the lowest empty state another band's, and moved the d states' centre up by up to 0.4 eV and the anion's p down by up to 0.6 in the five where those were compared, while another choice of orbitals often changes a share by 10 to 60% of itself."}, "notes": ["Our DFT code projects the states on free atoms' orbitals, made orthogonal by Löwdin's method, and our own script averages over energy, so counts and shares are approximate.", "A shell's centre is the mean energy of the middle 80% of its filled states, over all its element's atoms, and its marks are the means around their 10% and 90% points. Its count includes its share of the bonds, so a formally empty shell has one too.", "What a shell has below the lowest energy that is counted, as in the 2s bands of N, O and F, is left out, so its count can be short.", "Energies are from the valence-band top, and states are counted down to −12 eV. A shell may have gaps between its marks, so its centre is a mean and needn't be a level. Weight in a distant band can pull a mark far out, and the centre too.", "The U lowers the filled states of the shell that it acts on and raises the empty ones, so these figures depend on its size.", "The shares of the highest filled and the lowest empty state are means over any states that are degenerate with them. Those within 0.3 eV can differ, since a flatter band nearby can outweigh that state.", "The rest of the states lies in shells that aren't named, such as most elements' outer s, or in no orbital, as between the atoms. Most metals' empty p shells aren't projected on, so their neighbours' counts and shares take in part of that weight.", "The d shell of Nd is wide enough to take in part of the neighbours' states, so its weight in the filled states can be too high.", "The remaining notes are on the crystal's structure and ground state.", "Nd is calculated as trivalent, with its 4f electrons held in the core, so their moment and levels are left out. Its PAW file is pslibrary's, regenerated with an added f projector that was set by agreement with VASP.", "r²SCAN+U can choose the wrong magnetic order, or give one to a crystal that really has none.", "A U can give moments to a compound with one d electron that really has none, as it does the metal SrVO₃, and VO₂, whose ions really pair."], "caution": "The crystal's structure or ground state is in some doubt; see the notes after the results.", "values": {"filled_shells": {"Nd 5d": {"electrons_per_atom": 1.2, "centre_eV": -5.27, "lower_mark_eV": -6.6, "upper_mark_eV": -3.5}, "Ti 3d": {"electrons_per_atom": 2.0, "centre_eV": -5.24, "lower_mark_eV": -6.6, "upper_mark_eV": -1.6}, "O 2p": {"electrons_per_atom": 4.9, "centre_eV": -4.68, "lower_mark_eV": -6.4, "upper_mark_eV": -3.2}}, "shares_within_0.3_eV_of_the_valence_band_top_percent": {"Ti 3d": 81, "O 2p": 14, "Nd 5d": 3, "the rest": 2}, "shares_within_0.3_eV_of_the_conduction_band_bottom_percent": {"Ti 3d": 85, "O 2p": 10, "Nd 5d": 4, "the rest": 1}, "shares_of_the_highest_filled_state_percent": {"Ti 3d": 79, "O 2p": 17, "Nd 5d": 3, "the rest": 2}, "shares_of_the_lowest_empty_state_percent": {"Ti 3d": 86, "O 2p": 8, "Nd 5d": 6, "the rest": 1}}, "structure": {"cell": {"a": 22.159, "b": 7.611, "c": 5.446}, "sites": [["Nd", "4c", 0.0277, 0.25, 0.0448], ["Nd", "4c", 0.177, 0.25, 0.5784], ["Nd", "4c", 0.2984, 0.25, 0.0646], ["Ti", "8d", 0.0606, 0.5113, 0.5487], ["Ti", "8d", 0.1772, 0.5011, 0.0644], ["O", "4c", 0.0699, 0.25, 0.4715], ["O", "4c", 0.1931, 0.25, 0.1519], ["O", "4c", 0.3135, 0.25, 0.5047], ["O", "4c", 0.4377, 0.25, 0.1627], ["O", "8d", 0.0127, 0.5381, 0.2511], ["O", "8d", 0.1142, 0.0602, 0.8663], ["O", "8d", 0.1419, 0.5309, 0.381], ["O", "8d", 0.2376, 0.0382, 0.8016]], "relaxed_in": "r²SCAN+U (U = 1.4 eV on Ti)", "starting_structure": "a calculated one from the Materials Project"}, "ground_state": {"method": "r²SCAN+U", "program": "our DFT code", "energy_above_hull_meV_per_atom": 0, "magnetic_order_without_4f_moments": "antiferromagnetic", "kind_of_order_is_decided_in_this_method": false}, "notes_on_the_results": {"notes": ["The remaining notes are on the crystal's structure and ground state.", "Learned potentials relaxed some other structures of this formula and put them higher, and DFT didn't calculate them, so one may still be lower.", "The magnetic order is undecided, since the lowest states are too close to rank with confidence.", "The gap depends on the order: in r²SCAN+U and on the same k-points, another state, with a net moment of 0.5 μB per formula unit, has a gap that is 0.09 eV narrower."]}, "run_times": {"this_property": ["Our DFT code, r²SCAN+U single point with density of states (76 atoms, 72 k-points, 240-point k-mesh for the density of states, spin-polarised): 8.0 min on 32 vCPUs (AMD EPYC)."]}}